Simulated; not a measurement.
{"formula": "Y3Ga5O12", "space_group": "Ia-3d", "property": "band gap", "method": {"name": "HSE06, without phonons or spin–orbit coupling, but for the values that name the coupling", "program": "dft"}, "structure": {"cell": {"a": 12.282}, "sites": [["Y", "24c", 0.125, 0, 0.25], ["Ga", "16a", 0, 0, 0], ["Ga", "24d", 0.375, 0, 0.25], ["O", "96h", 0.0276, 0.0552, 0.6499]], "relaxed_in": "r²SCAN", "starting_structure": "a measured one from the Crystallography Open Database"}, "values": {"band_gap_eV": 5.35, "gap_type": "direct", "valence_top_at": "Γ", "conduction_bottom_at": "Γ", "least_direct_gap_eV": 5.35, "band_gap_with_spin_orbit_eV": 5.34}, "measured": ["Measured: band gap 6.6 eV (garnet, 298 K).", "Measured: optical gap 5.5 eV (295 K, absorption onset).", "Measured: optical gap 5.93 eV (8 K, host exciton peak)."], "ground_state": {"method": "r²SCAN", "program": "dft", "energy_above_hull_meV_per_atom": 0, "band_gap_eV": 4.27, "magnetic_order": "none"}, "notes_on_the_results": {"notes": ["The gap with spin–orbit coupling is HSE06's, less the 0.01 eV that the coupling takes from the gap in r²SCAN on this structure."], "on_the_method": {"known_error": "In our tests on crystals other than halides to which it gave 4 to 6 eV, HSE06 missed 14 measured band gaps by 0.4 eV on average, nearly always too narrow, and 28 edges of absorption by as much, either way."}}, "run_times": {"this_property": ["HSE06 single point (80 atoms, 2×2×2 k-mesh): 24 s on 32 vCPUs (AMD EPYC).", "r²SCAN+SOC single point with band energies (80 atoms, 3×3×3 k-mesh, with a search for the band edges over many further k-points): 78 s on 16 vCPUs (AMD EPYC).", "Together these used 34 vCPU-minutes.", "Of these, the runs added for a study of the band edges with spin–orbit coupling (methods run: r²SCAN+SOC) used 21 vCPU-minutes.", "A calculation may also rest on runs that weren't added for it."]}}